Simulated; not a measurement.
{"formula": "Sc4Rh3Ag", "space_group": "P4/mmm", "property": "orbital make-up of the electronic states", "method": {"name": "r²SCAN, with Löwdin's projections of the states", "program": "our DFT code", "known_error": "In our tests on 61 crystals, our DFT code and VASP agreed within 0.05 eV on a centre and 1 point on a share nine times in ten, but another choice of orbitals often changes a share by 10 to 60% of itself, and typically moves a centre by 0.1 eV, or by 0.3 for an early metal's d and 0.7 for a metal's p."}, "notes": ["Our DFT code projects the states on free atoms' orbitals, made orthogonal by Löwdin's method, and our own script averages over energy, so counts and shares are approximate.", "A shell's centre is the mean energy of the middle 80% of its filled states, over all its element's atoms, and its marks are the means around their 10% and 90% points. Its count includes its share of the bonds, so a formally empty shell has one too.", "Energies are from the Fermi level, and states are counted down to −12 eV, or −17 for Sc 3d. A shell may have gaps between its marks, so its centre is a mean and needn't be a level. Weight in a distant band can pull a mark far out, and the centre too.", "Densities of states are of both spins, and are converged to about 5%, except beside narrow peaks and in dips. Those at the Fermi level are averaged over about 0.1 eV, so beside a steep edge they take in its tail.", "The rest of the states lies in shells that aren't named, such as most elements' outer s, or in no orbital, as between the atoms. Most metals' empty p shells aren't projected on, so their neighbours' counts and shares take in part of that weight.", "The d shell of Sc is wide enough to take in part of the neighbours' states, so its weight in the filled states and at the Fermi level can be too high."], "values": {"filled_shells": {"Sc 3d": {"electrons_per_atom": 1.8, "centre_eV": -2.46, "lower_mark_eV": -4.4, "upper_mark_eV": -0.5}, "Rh 4d": {"electrons_per_atom": 8.4, "centre_eV": -2.92, "lower_mark_eV": -4.0, "upper_mark_eV": -1.8}, "Ag 4d": {"electrons_per_atom": 9.8, "centre_eV": -5.4, "lower_mark_eV": -5.9, "upper_mark_eV": -4.6}}, "states_at_the_fermi_level_per_eV_per_atom": 0.41, "mean_states_per_eV_per_atom_in_ranges_from_the_fermi_level": {"−1.5 to 0 eV": 0.43, "−0.3 to 0 eV": 0.44, "0 to 0.3 eV": 0.44, "0 to 1.5 eV": 0.86}, "shares_at_the_fermi_level_percent": {"Sc 3d": 48, "Rh 4d": 20, "Ag 4d": 2, "the rest": 31}, "states_at_the_fermi_level_per_eV_per_atom_of_its_element": {"Sc 3d": 0.4, "Rh 4d": 0.22, "Ag 4d": 0.057}}, "structure": {"cell": {"a": 3.195, "c": 13.642}, "sites": [["Sc", "2g", 0, 0, 0.119], ["Sc", "2g", 0, 0, 0.3575], ["Rh", "1c", 0.5, 0.5, 0], ["Rh", "2h", 0.5, 0.5, 0.2407], ["Ag", "1d", 0.5, 0.5, 0.5]], "relaxed_in": "r²SCAN", "starting_structure": "a calculated one from the Alexandria database"}, "ground_state": {"method": "r²SCAN", "program": "our DFT code", "energy_above_hull_meV_per_atom": 2, "magnetic_order": "none"}, "notes_on_the_results": {"notes": ["Within 1.5 eV of the Fermi level the density of states, per eV and atom and averaged over about 0.1 eV, is highest (1.23) at the upper end of that range. Within 1.5 eV of the Fermi level it is lowest (0.34) at −0.50 eV."]}, "run_times": {"this_property": ["Our DFT code, r²SCAN single point with density of states (8 atoms, 363 k-points, 2,205-point k-mesh for the density of states): 13 s on 16 vCPUs (AMD EPYC)."]}}